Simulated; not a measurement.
{"formula": "AgCuF4", "space_group": "I4/mcm", "property": "relaxed structure and formation energy", "method": {"name": "r²SCAN", "program": "dft", "known_error": "On oxides and halides in our tests, it missed measured formation enthalpies by 0.07 eV per atom and volumes by 1% on average. Its competing phases and elements may have used any of our builds. Put on one zero, their energies agreed within 0.13 meV per atom in nine of ten, but about one magnetic run in fifty ended in another state."}, "notes": ["A learned potential took the relaxation's first steps, and DFT finished it. No distortion of lower symmetry was looked for, except any that an order of spins or orbitals brings, so the crystal may be unstable against one.", "The hull is built from a list of measured and predicted phases of these elements, in the same method. Most of those were relaxed by a learned potential and then loosely by DFT, which in a few left the potential's cell as it was.", "In our tests the cohesive energies of 22 transition metals missed by 0.4 eV per atom on average, and a compound carries its elements' errors in proportion.", "The formation energy is relative to fcc Ag, fcc Cu and F₂ molecules.", "Our list of phases has no other structure of this formula, so none was compared."], "caution": "Some of these results are doubtful; see the notes after them.", "values": {"formation_energy_eV_per_atom": -1.541, "energy_above_hull_meV_per_atom": 48, "cohesive_energy_eV_per_atom": 3.25, "band_gap_eV": 0.24, "gap_is_direct": false, "least_direct_gap_eV": 0.38, "density_g_per_cm3": 5.4, "volume_Å3_per_atom": 12.68, "magnetic_order": "none", "dimensions_of_bonding": 3, "is_polar": false, "nearest_neighbours_Å": {"Cu–F": 1.79, "Ag–F": 2.43}, "neighbours": {"Ag": "8 F at 2.43 Å [AgF₈ square antiprism]", "Cu": "4 F at 1.79 Å [CuF₄ square]", "F": "1 Cu at 1.79 Å and 2 Ag at 2.43 Å"}, "shortest_distances_of_other_pairs_Å": {"Ag–Cu": 3.75, "Ag–Ag": 3.82, "Cu–Cu": 3.82}, "lowest_mixture_of_other_formulas": [{"formula": "Ag3CuF8", "space_group": "R-3m", "share_of_atoms": 0.667, "formation_energy_eV_per_atom": -1.467, "structure_is_by_analogy": true}, {"formula": "CuF2", "space_group": "P2_1/c", "share_of_atoms": 0.333, "formation_energy_eV_per_atom": -1.833, "structure_is_from": "the Materials Project"}], "energy_above_that_mixture_meV_per_atom": 48}, "structure": {"cell": {"a": 5.409, "c": 10.406}, "sites": [["Ag", "4a", 0, 0, 0.25], ["Cu", "4d", 0, 0.5, 0], ["F", "16l", 0.1672, 0.6672, 0.1203]], "relaxed_in": "r²SCAN", "before_relaxation": {"source": "a calculated one from the Open Quantum Materials Database", "space_group": "I4/mcm", "cell": {"a": 5.29, "c": 10.229}, "sites": [["Ag", "4a", 0, 0, 0.25], ["Cu", "4d", 0, 0.5, 0], ["F", "16l", 0.1748, 0.6748, 0.1236]]}}, "notes_on_the_results": {"notes": ["With a gap as narrow as this crystal's, r²SCAN can put the wrong valley lowest, as it does in Ge.", "Through its 8 F, Ag shares edges with 4 Ag, and corners with 8 Cu. Through its 4 F, Cu shares corners with 8 Ag.", "The relaxed crystal is itself among the listed phases, one built by analogy with a form of AgAuF₄.", "No lower state came from starting with parallel or opposed spins.", "The band gap is indirect, from the zone-boundary point k = (0.5, 0.5, 0) to Γ. The least direct gap lies at a point near k = (0.1, 0.1, 0). Here k is in the reciprocal axes of the conventional cell.", "In r²SCAN, a gap as narrow as this crystal's is often half the real one, or less."]}, "run_times": {"relaxation_and_ground_state": ["The learned potential PET-MAD, first guess at the structure, which DFT may not use (12 atoms): 11 s on 4 vCPUs (Intel Xeon).", "r²SCAN single point, 11 runs: from 6 s (12 atoms, 147 k-points, light settings) to 23 s (24 atoms, 64 k-points, spin-polarised, light settings) on 4 vCPUs (AMD EPYC), summing to 2.5 min.", "r²SCAN single point, 2 runs (24 atoms, 64 k-points, spin-polarised, light settings): 13 to 14 s each on 16 vCPUs (AMD EPYC).", "r²SCAN relaxation (12 atoms, 147 k-points, 5 steps): 13 s on 4 vCPUs (AMD EPYC).", "r²SCAN single point with band energies, 2 runs (12 atoms, 147 k-points): 15 s (bands at 14 k-points) and 18 s (bands at 91 k-points) on 4 vCPUs (AMD EPYC).", "Together these used 21 vCPU-minutes."]}}